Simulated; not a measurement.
{"formula": "CaLa2CoO6", "space_group": "P-1", "property": "refractive index and optical absorption", "method": {"name": "r²SCAN+U by independent particles, moved to HSE06's gap, without excitons, local fields, phonons or spin–orbit coupling", "program": "dft", "known_error": "We have no test on magnets, and in our tests on 54 other crystals with direct gaps over 1.2 eV, it missed the refractive index measured below the gap by 3% on average."}, "notes": ["In a magnet one shift for all transitions is crude, and those within an ion's own shell, which colour many such crystals, are missing. r²SCAN+U misplaces the f levels of La, so the transitions from or to them are unreliable.", "The onsets share the error of HSE06's gap. In our tests on 44 magnetic insulators of 3d metals, HSE06 missed the measured gap, mostly an edge of absorption, by 0.7 eV on average, and was usually too wide.", "Coordinates of k are in the reciprocal axes of the conventional cell.", "The remaining notes are on the crystal's structure and ground state.", "The crystal's structure is within 0.1 Å of space group R-3.", "In our tests on oxides, the gap in r²SCAN with a U missed measured ones by 0.5 eV on average, and was about as often too wide as too narrow.", "r²SCAN+U can choose the wrong magnetic order, or give one to a crystal that really has none.", "With a U, an order of the d orbitals can distort a crystal far more than it really does."], "caution": "The crystal's structure or ground state is in some doubt; see the notes after the results.", "structure": {"cell": {"a": 5.551, "b": 5.563, "c": 5.579, "alpha": 62.19, "beta": 62.28, "gamma": 62.32}, "sites": [["Ca", "1a", 0, 0, 0], ["La", "2i", 0.2567, 0.2565, 0.259], ["Co", "1h", 0.5, 0.5, 0.5], ["O", "2i", 0.1897, 0.7166, 0.3548], ["O", "2i", 0.2851, 0.6431, 0.8128], ["O", "2i", 0.3557, 0.1887, 0.7104]], "relaxed_in": "r²SCAN+U (U = 2.3 eV on Co)", "starting_structure": "a calculated one from the Materials Project"}, "values": {"refractive_index_at_long_wavelengths": 2.26, "electronic_permittivity": 5.09, "refractive_index_at_589_nm": 2.36, "refractive_index_at_589_nm_by_polarisation": {"at 33° from c": 2.32, "at 58° from c": 2.38, "at 56° from a": 2.39}, "birefringence_at_long_wavelengths": 0.056, "birefringence_at_589_nm": 0.062, "abbe_number": 14, "onset_of_direct_absorption_at_1_per_μm_eV": 3.25, "onset_above_band_gap_eV": 0.21, "onset_of_direct_absorption_at_10_per_μm_eV": 3.59, "direct_absorption_at_589_nm_per_μm": 0, "efficiency_of_an_ideal_solar_cell_0.5_μm_thick_by_direct_absorption_percent": 2.4}, "ground_state": {"method": "r²SCAN+U", "program": "dft", "energy_above_hull_meV_per_atom": 43, "magnetic_order": "ferromagnetic", "kind_of_order_is_decided_in_this_method": false}, "notes_on_the_results": {"notes": ["Every transition is moved up by 1.13 eV, which makes the least direct gap 3.16 eV, as in HSE06. The band gap in HSE06 is 3.03 eV, and without a phonon or the flip of a spin nothing is absorbed between the two.", "The transition across r²SCAN+U's least direct gap, at the zone-boundary point k = (0.5, 0, 0.5), is forbidden or nearly so: its Kane energy 2|p|²/m is under 0.01 eV. The first transition at that point whose mean Kane energy is 1 eV or more lies 1.54 eV higher.", "The polarisations' onsets lie close together: their spread, from where one reaches 1 per μm to where all do, is 0.06 eV.", "Up to 10 eV, the mean ε₂, smoothed by 0.1 eV, has peaks of 4.5 at 3.9 eV, 4.3 at 4.5 eV, 6.2 at 7.1 eV and 5.8 at 9.5 eV.", "Sunlight (AM1.5G) offers 1.7 mA/cm² above the band gap of 3.03 eV, of which a film 500 nm thick on a mirror, with no reflection at its front, absorbs 1.0 by direct transitions. With only the radiative loss of a perfect absorber with that gap, a film's efficiency would be 2.4%.", "The remaining notes are on the crystal's structure and ground state.", "The crystal's relaxation began in space group R-3 with 10 atoms in the primitive cell, and didn't keep that symmetry.", "The magnetic order is undecided, since the lowest states are too close to rank with confidence.", "The gap depends on the order: in r²SCAN+U and on the same k-points, another state, with opposed spins and no net moment, has a gap that is 0.06 eV wider."]}, "run_times": {"this_property": ["HSE06 single point with band energies (10 atoms, 60 k-points, bands at 8 k-points, spin-polarised): 30 s on 16 vCPUs (AMD EPYC 9R45).", "r²SCAN+U single point with independent-particle optics (10 atoms, 360 k-points, 180-point k-mesh for the optics, 106 bands, k·p interpolation between the k-points, spin-polarised): 91 s on 16 vCPUs (Intel Xeon).", "r²SCAN+U single point with independent-particle optics (10 atoms, 360 k-points, 1 k-point for the optics, 49 empty bands, spin-polarised): 1.7 min on 16 vCPUs (Intel Xeon).", "Together these used 60 vCPU-minutes."]}}